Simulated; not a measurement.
{"formula": "BaPd2InGa", "space_group": "P4/nmm", "property": "orbital make-up of the electronic states", "method": {"name": "r²SCAN, with Löwdin's projections of the states", "program": "our DFT code", "known_error": "In our tests on 61 crystals, our DFT code and VASP agreed within 0.05 eV on a centre and 1 point on a share nine times in ten, but another choice of orbitals often changes a share by 10 to 60% of itself, and typically moves a centre by 0.1 eV, or by 0.3 for an early metal's d and 0.7 for a metal's p."}, "notes": ["Our DFT code projects the states on free atoms' orbitals, made orthogonal by Löwdin's method, and our own script averages over energy, so counts and shares are approximate.", "A shell's centre is the mean energy of the middle 80% of its filled states, over all its element's atoms, and its marks are the means around their 10% and 90% points. Its count includes its share of the bonds, so a formally empty shell has one too.", "Energies are from the Fermi level, and states are counted down to −12 eV, or −17 for Ba 5p, In 5s, In 5p, Ga 4s and Ga 4p. A shell may have gaps between its marks, so its centre is a mean and needn't be a level. Weight in a distant band can pull a mark far out, and the centre too.", "Densities of states are of both spins, and are converged to about 5%, except beside narrow peaks and in dips. Those at the Fermi level are averaged over about 0.1 eV, so beside a steep edge they take in its tail.", "The rest of the states lies in shells that aren't named, such as most elements' outer s, or in no orbital, as between the atoms. Most metals' empty p shells aren't projected on, so their neighbours' counts and shares take in part of that weight.", "The empty d shell of Ba is projected on for the shares, and not for the counts.", "The d shell of Ba is wide enough to take in part of the neighbours' states, so its weight at the Fermi level can be too high.", "These states are calculated without spin–orbit coupling, which would split Ba 5p and In 5p."], "values": {"filled_shells": {"Ba 5p": {"electrons_per_atom": 5.9, "centre_eV": -13.47, "lower_mark_eV": -13.6, "upper_mark_eV": -12.5}, "Pd 4d": {"electrons_per_atom": 9.4, "centre_eV": -3.06, "lower_mark_eV": -4.1, "upper_mark_eV": -2.1}, "In 5s": {"electrons_per_atom": 1.3, "centre_eV": -5.39, "lower_mark_eV": -7.7, "upper_mark_eV": -1.1}, "In 5p": {"electrons_per_atom": 2.1, "centre_eV": -2.79, "lower_mark_eV": -7.3, "upper_mark_eV": -0.2}, "Ga 4s": {"electrons_per_atom": 1.4, "centre_eV": -6.34, "lower_mark_eV": -7.6, "upper_mark_eV": -1.6}, "Ga 4p": {"electrons_per_atom": 2.2, "centre_eV": -2.47, "lower_mark_eV": -5.7, "upper_mark_eV": -0.3}}, "states_at_the_fermi_level_per_eV_per_atom": 0.54, "mean_states_per_eV_per_atom_in_ranges_from_the_fermi_level": {"−1.5 to 0 eV": 0.42, "−0.3 to 0 eV": 0.57, "0 to 0.3 eV": 0.49, "0 to 1.5 eV": 0.5}, "shares_at_the_fermi_level_percent": {"In 5p": 29, "Ga 4p": 19, "Ba 5d": 19, "Pd 4d": 18, "Ga 4s": 3, "In 5s": 3, "the rest": 9}, "states_at_the_fermi_level_per_eV_per_atom_of_its_element": {"Ba 5d": 0.52, "Pd 4d": 0.24, "In 5s": 0.071, "In 5p": 0.79, "Ga 4s": 0.087, "Ga 4p": 0.52}}, "structure": {"origin_choice": 2, "cell": {"a": 4.595, "c": 10.77}, "sites": [["Ba", "2c", 0.25, 0.25, 0.2337], ["Pd", "2a", 0.75, 0.25, 0], ["Pd", "2c", 0.25, 0.25, 0.6484], ["In", "2b", 0.75, 0.25, 0.5], ["Ga", "2c", 0.25, 0.25, 0.8925]], "relaxed_in": "r²SCAN", "starting_structure": "a calculated one from the Open Quantum Materials Database"}, "ground_state": {"method": "r²SCAN", "program": "our DFT code", "energy_above_hull_meV_per_atom": 31, "magnetic_order": "none"}, "notes_on_the_results": {"notes": ["Within 1.5 eV of the Fermi level the density of states, per eV and atom and averaged over about 0.1 eV, is highest (0.64) at +0.60 eV. Within 1.5 eV of the Fermi level it is lowest (0.29) at −1.40 eV."]}, "run_times": {"this_property": ["Our DFT code, r²SCAN single point with density of states, 2 runs (10 atoms, 256 k-points, 1,176-point k-mesh for the density of states): 21 to 22 s each on 16 vCPUs (AMD EPYC).", "Of these, the runs added for the analysis of the shells (methods run: r²SCAN) used 5.9 vCPU-minutes.", "Of these, the runs added for the analysis of the Fermi level (methods run: r²SCAN) used 5.6 vCPU-minutes.", "A calculation may also rest on runs that weren't added for it."]}}